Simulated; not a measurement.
{"material": "InP₃ on diamond(111)", "family": "contacts to diamond", "design": {"semiconductor": "diamond", "face": "(111)", "contact": "InP3", "termination": null}, "name": "InP₃ on diamond(111)", "semiconductor": "diamond", "semiconductor_face": "(111)", "contact": "InP3", "contact_structure": "relaxed from COD 1536650", "contact_space_group": "R-3m", "spin": "none, so any magnetic order is left out", "terminating_element": null, "segregated_element": null, "method": "Periodic cells of alternating semiconductor and contact, each with two interfaces and its own orientation of the contact, which takes the strain. The learned potential PET-MAD chose each cell's endings and arrangement. Our DFT code then relaxed all but the semiconductor's middle in r²SCAN (PAW, 480 eV). A barrier joins r²SCAN's Fermi level to the bulk's HSE06 band edges through the electrostatic potential in that middle, with spin–orbit coupling in the valence edge. It and the interface energy are means of the cell's two interfaces. The interface energy is against the bulk semiconductor and the strained contact, whose strain energy is the learned potential's, at the chemical potentials given, which are in the middle of any range that is left free, and against the pure element for any added atoms. That with no reservoir has each cell at the potentials that favour it least, of those that the two crystals allow. A relaxation has settled once its forces are under 0.12 eV/Å and the next step promises under 0.03 eV, or once they are under 0.35 eV/Å and two steps have gained under 0.03 eV.", "check_against_measurements": {"summary": "This method failed its comparison with measurements on such contacts. Against published hole barriers of 38 contacts on bare or terminated diamond, it was 0.62 eV off (root mean square), and 0.31 eV too high on average. The difference between two contacts or terminations was 0.66 eV off, which ties with the 0.67 eV of predicting none. Compounds and interface energies are unchecked. That comparison came before terminated faces were made to keep their order, and a rerun of most of those cases was no better. The calculated gap is 5.30 eV, against a measured 5.47 (as quoted by Baumann and Nemanich, Journal of Applied Physics 83, 2072, 1998). So these values are this method's, and aren't known to be a real contact's.", "properties": {}}, "notes": ["every interface is clean and at 0 K; the search lets the outer 3 to 4 Å of each crystal mix, which for a reactive metal can take up most or all of the contact, as that may be only 11 Å thick", "the search is short and can miss the lowest arrangement, and the barriers have no image lowering or band bending", "the k-mesh is shifted to leave out the zone's centre, so states at a band's very edge aren't sampled; a negative barrier means that the Fermi level lies in the band, and its size is rough", "VASP supplied the band edges' small steps from the k-mesh to the true extrema, and the spin–orbit shift"], "electron_barrier_eV": 3.89, "hole_barrier_eV": 1.41, "hse06_band_gap_eV": 5.3, "interface_energy_J_per_m2": 3.08, "interface_energy_with_no_reservoir_J_per_m2": 3.12, "values_are": "means over the cells", "cells_without_a_result": 0, "barrier_standard_error_eV": 0.13, "barrier_standard_error_is": "from the difference between a cell's two interfaces", "chemical_potentials_against_the_elements_eV": {"C": 0.0, "In": -0.29, "P": -0.1}, "cells": [{"contact_face": "(0001)", "contact_strains_percent": [0.9, 0.9], "area_angstrom2": 49.4, "formula": "C162In7P23", "electron_barrier_eV": 3.88, "hole_barrier_eV": 1.42, "interface_energy_J_per_m2": 2.99, "rough_electron_barriers_at_the_semiconductors_upper_and_lower_faces_from_the_field_in_its_middle_eV": [3.68, 4.09], "k_mesh": [4, 4, 1], "largest_force_eV_per_angstrom": 0.105, "relaxation_settled": true, "thickest_mixed_layer_angstrom": 0.0, "contact_atoms": 30, "contact_atoms_over_3.6_angstrom_from_the_semiconductors": 16, "structure_from_the_learned_potential": {"lattice_angstrom": [[7.553, 0.0, 0.0], [-3.777, 6.541, 0.0], [-2.501, 1.16, 31.257]], "species": ["In", "In", "P", "P", "P", "P", "P", "C", "C", "C", "C", "C", "C", "C", "C", "C", "C", "C", "C", "C", "C", "C", "C", "C", "C", "C", "C", "C", "C", "C", "C", "C", "C", "C", "C", "C", "C", "C", "C", "C", "C", "C", "C", "C", "C", "C", "C", "C", "C", "C", "C", "C", "C", "C", "C", "C", "C", "C", "C", "C", "C", "C", "C", "C", "C", "C", "C", "C", "C", "C", "C", "C", "C", "C", "C", "C", "C", "C", "C", "C", "C", "C", "C", "C", "C", "C", "C", "C", "C", "C", "C", "C", "C", "C", "C", "C", "C", "C", "C", "C", "C", "C", "C", "C", "C", "C", "C", "C", "C", "C", "C", "C", "C", "C", "C", "C", "C", "C", "C", "C", "C", "C", "C", "C", "C", "C", "C", "C", "C", "C", "C", "C", "C", "C", "C", "C", "C", "C", "C", "C", "C", "C", "C", "C", "C", "C", "C", "C", "C", "C", "C", "C", "C", "C", "C", "C", "C", "C", "C", "C", "C", "C", "C", "C", "C", "C", "C", "C", "C", "P", "P", "P", "P", "P", "P", "In", "In", "P", "P", "P", "P", "P", "P", "In", "In", "P", "P", "P", "P", "P", "P", "In"], "cartesian_positions_angstrom": [[5.045, 2.706, -11.109], [1.259, 4.598, -10.887], [3.282, 0.722, -10.386], [6.784, 0.715, -10.387], [-1.381, 5.248, -10.352], [3.902, 5.246, -10.359], [1.259, 2.011, -9.962], [5.034, 2.896, -8.554], [3.732, 0.72, -8.505], [6.341, 0.723, -8.504], [-1.266, 5.097, -8.49], [3.783, 5.091, -8.497], [1.261, 5.07, -8.502], [2.47, 2.871, -8.429], [0.047, 2.876, -8.426], [1.263, 0.804, -8.365], [5.035, 1.457, -8.08], [-1.259, 3.613, -8.07], [3.773, 3.609, -8.067], [2.518, 5.805, -8.008], [0.004, 5.804, -8.01], [-2.521, 5.837, -7.981], [1.261, 3.639, -7.947], [0.005, 1.468, -7.884], [2.521, 1.467, -7.88], [5.037, 1.451, -6.453], [-1.261, 3.632, -6.448], [3.778, 3.631, -6.442], [-0.005, 5.807, -6.436], [2.518, 5.812, -6.433], [-2.518, 5.822, -6.421], [1.254, 3.638, -6.399], [-0.01, 1.46, -6.373], [2.526, 1.453, -6.369], [-2.517, 4.359, -5.931], [1.255, 6.539, -5.934], [3.787, 2.182, -5.913], [2.518, 4.359, -5.918], [6.283, 2.186, -5.911], [-0.007, 4.358, -5.909], [-1.256, 6.535, -5.896], [3.772, 6.541, -5.902], [1.259, 2.186, -5.874], [5.034, 4.36, -4.373], [3.784, 2.185, -4.368], [5.037, 0.002, -4.377], [6.288, 2.184, -4.366], [2.524, 4.364, -4.369], [-1.257, 6.539, -4.363], [-0.005, 4.364, -4.362], [1.261, 2.179, -4.35], [3.773, 6.539, -4.368], [5.036, 2.909, -3.852], [3.778, 5.09, -3.853], [6.292, 0.728, -3.855], [0.0, 2.908, -3.853], [-1.262, 5.089, -3.852], [1.257, 0.721, -3.849], [2.521, 2.911, -3.853], [1.261, 5.09, -3.86], [3.78, 0.727, -3.856], [5.036, 2.907, -2.313], [3.777, 5.088, -2.313], [6.294, 0.727, -2.313], [0.0, 2.907, -2.313], [-1.259, 5.088, -2.313], [1.259, 0.727, -2.313], [2.518, 2.907, -2.313], [1.259, 5.088, -2.313], [3.777, 0.727, -2.313], [-1.259, 3.634, -1.799], [-2.518, 5.814, -1.799], [0.0, 1.454, -1.799], [1.259, 3.634, -1.799], [0.0, 5.814, -1.799], [2.518, 1.454, -1.799], [3.777, 3.634, -1.799], [2.518, 5.814, -1.799], [5.036, 1.454, -1.799], [-1.259, 3.634, -0.257], [-2.518, 5.814, -0.257], [0.0, 1.454, -0.257], [1.259, 3.634, -0.257], [0.0, 5.814, -0.257], [2.518, 1.454, -0.257], [3.777, 3.634, -0.257], [2.518, 5.814, -0.257], [5.036, 1.454, -0.257], [0.0, 4.361, 0.257], [-1.259, 6.541, 0.257], [1.259, 2.18, 0.257], [2.518, 4.361, 0.257], [1.259, 6.541, 0.257], [3.777, 2.18, 0.257], [5.036, 4.361, 0.257], [0.0, 0.0, 0.257], [-1.259, 2.18, 0.257], [0.0, 4.361, 1.799], [-1.259, 6.541, 1.799], [1.259, 2.18, 1.799], [2.518, 4.361, 1.799], [1.259, 6.541, 1.799], [3.777, 2.18, 1.799], [5.036, 4.361, 1.799], [0.0, 0.0, 1.799], [-1.259, 2.18, 1.799], [1.259, 5.088, 2.313], [3.777, 0.727, 2.313], [2.518, 2.907, 2.313], [3.777, 5.088, 2.313], [6.294, 0.727, 2.313], [5.036, 2.907, 2.313], [-1.259, 5.088, 2.313], [1.259, 0.727, 2.313], [0.0, 2.907, 2.313], [1.257, 5.084, 3.85], [3.776, 0.726, 3.856], [2.521, 2.908, 3.857], [3.776, 5.081, 3.852], [6.291, 0.726, 3.851], [5.036, 2.905, 3.862], [-1.256, 5.085, 3.851], [1.264, 0.724, 3.85], [-0.003, 2.91, 3.852], [-2.51, 5.805, 4.353], [0.0, 1.46, 4.345], [2.508, 5.807, 4.355], [2.522, 1.454, 4.366], [1.26, 3.633, 4.369], [3.779, 3.633, 4.379], [0.002, 5.814, 4.369], [-1.261, 3.635, 4.373], [5.035, 1.45, 4.369], [-0.004, 1.461, 5.872], [-2.51, 5.807, 5.88], [2.506, 5.807, 5.886], [2.522, 1.454, 5.908], [1.258, 3.63, 5.92], [0.001, 5.813, 5.92], [-1.262, 3.628, 5.927], [5.04, 1.448, 5.923], [3.778, 3.632, 5.935], [3.773, 6.54, 6.304], [1.259, 2.17, 6.409], [2.515, 0.002, 6.414], [-1.255, 2.174, 6.437], [5.037, -0.005, 6.443], [-0.004, 4.356, 6.43], [3.786, 2.177, 6.436], [2.513, 4.362, 6.436], [-2.517, 4.363, 6.436], [3.767, 6.532, 7.762], [1.257, 2.164, 7.962], [2.504, 0.001, 7.968], [-0.003, 4.356, 7.991], [3.796, 2.187, 8.001], [1.266, 6.526, 8.044], [2.512, 4.375, 8.036], [-1.245, 2.176, 8.043], [-2.516, 4.367, 8.043], [1.19, 0.685, 8.389], [6.359, 0.685, 8.43], [3.775, 5.16, 8.43], [2.529, 2.893, 8.493], [0.032, 2.897, 8.491], [3.767, 0.741, 8.491], [-1.254, 5.107, 8.492], [1.23, 5.07, 8.531], [5.042, 2.906, 8.529], [0.04, 0.017, 9.873], [2.512, 2.743, 10.368], [0.319, 2.846, 10.381], [3.557, 0.799, 10.381], [-1.185, 5.378, 10.384], [1.026, 4.953, 10.454], [5.269, 2.813, 11.019], [2.566, 0.533, 13.279], [4.595, 3.675, 13.448], [6.29, 0.765, 13.268], [0.511, 3.677, 13.358], [0.422, 1.714, 14.346], [4.659, 1.704, 14.436], [-1.195, 4.622, 14.381], [2.471, 4.984, 14.592], [-1.214, 2.636, 16.567], [0.928, 5.788, 16.824], [2.548, 2.847, 16.804], [4.158, 5.774, 16.789], [4.228, 3.836, 17.86], [0.871, 3.837, 17.866], [6.333, 0.305, 17.86], [2.532, 0.409, 17.778]]}, "structure_relaxed_in_r2scan": {"lattice_angstrom": [[7.553, 0.0, 0.0], [-3.777, 6.541, 0.0], [-2.527, 1.227, 31.232]], "species": ["In", "In", "P", "P", "P", "P", "P", "C", "C", "C", "C", "C", "C", "C", "C", "C", "C", "C", "C", "C", "C", "C", "C", "C", "C", "C", "C", "C", "C", "C", "C", "C", "C", "C", "C", "C", "C", "C", "C", "C", "C", "C", "C", "C", "C", "C", "C", "C", "C", "C", "C", "C", "C", "C", "C", "C", "C", "C", "C", "C", "C", "C", "C", "C", "C", "C", "C", "C", "C", "C", "C", "C", "C", "C", "C", "C", "C", "C", "C", "C", "C", "C", "C", "C", "C", "C", "C", "C", "C", "C", "C", "C", "C", "C", "C", "C", "C", "C", "C", "C", "C", "C", "C", "C", "C", "C", "C", "C", "C", "C", "C", "C", "C", "C", "C", "C", "C", "C", "C", "C", "C", "C", "C", "C", "C", "C", "C", "C", "C", "C", "C", "C", "C", "C", "C", "C", "C", "C", "C", "C", "C", "C", "C", "C", "C", "C", "C", "C", "C", "C", "C", "C", "C", "C", "C", "C", "C", "C", "C", "C", "C", "C", "C", "C", "C", "C", "C", "C", "C", "P", "P", "P", "P", "P", "P", "In", "In", "P", "P", "P", "P", "P", "P", "In", "In", "P", "P", "P", "P", "P", "P", "In"], "cartesian_positions_angstrom": [[5.039, 2.666, -11.1], [1.245, 4.532, -10.832], [3.247, 0.756, -10.374], [6.816, 0.755, -10.382], [-1.378, 5.258, -10.375], [3.898, 5.237, -10.382], [1.262, 1.991, -9.977], [5.038, 2.898, -8.523], [3.724, 0.725, -8.495], [6.346, 0.725, -8.498], [-1.268, 5.098, -8.496], [3.786, 5.096, -8.499], [1.258, 5.064, -8.488], [2.477, 2.874, -8.435], [0.042, 2.873, -8.434], [1.256, 0.806, -8.372], [5.037, 1.451, -8.078], [-1.255, 3.614, -8.065], [3.774, 3.615, -8.064], [2.517, 5.804, -8.018], [-0.0, 5.807, -8.014], [-2.518, 5.838, -7.983], [1.259, 3.631, -7.937], [0.0, 1.467, -7.876], [2.514, 1.465, -7.876], [5.034, 1.45, -6.453], [-1.262, 3.63, -6.448], [3.78, 3.631, -6.447], [-0.002, 5.813, -6.437], [2.519, 5.812, -6.438], [-2.519, 5.82, -6.425], [1.259, 3.638, -6.403], [-0.01, 1.454, -6.375], [2.527, 1.453, -6.375], [-2.518, 4.359, -5.935], [1.259, 6.541, -5.936], [3.785, 2.182, -5.916], [2.521, 4.359, -5.921], [6.284, 2.182, -5.916], [-0.004, 4.36, -5.921], [-1.258, 6.538, -5.901], [3.773, 6.538, -5.9], [1.259, 2.185, -5.881], [5.035, 4.359, -4.374], [3.785, 2.184, -4.367], [5.035, 0.002, -4.378], [6.286, 2.184, -4.368], [2.523, 4.361, -4.371], [-1.259, 6.535, -4.362], [-0.006, 4.361, -4.371], [1.258, 2.183, -4.354], [3.775, 6.536, -4.362], [5.035, 2.91, -3.852], [3.777, 5.084, -3.854], [6.292, 0.726, -3.857], [-0.004, 2.909, -3.852], [-1.26, 5.084, -3.855], [1.258, 0.726, -3.849], [2.52, 2.909, -3.852], [1.258, 5.088, -3.863], [3.777, 0.726, -3.857], [5.036, 2.907, -2.313], [3.777, 5.088, -2.313], [6.294, 0.727, -2.313], [0.0, 2.907, -2.313], [-1.259, 5.088, -2.313], [1.259, 0.727, -2.313], [2.518, 2.907, -2.313], [1.259, 5.088, -2.313], [3.777, 0.727, -2.313], [-1.259, 3.634, -1.799], [-2.518, 5.814, -1.799], [0.0, 1.454, -1.799], [1.259, 3.634, -1.799], [0.0, 5.814, -1.799], [2.518, 1.454, -1.799], [3.777, 3.634, -1.799], [2.518, 5.814, -1.799], [5.036, 1.454, -1.799], [-1.259, 3.634, -0.257], [-2.518, 5.814, -0.257], [0.0, 1.454, -0.257], [1.259, 3.634, -0.257], [0.0, 5.814, -0.257], [2.518, 1.454, -0.257], [3.777, 3.634, -0.257], [2.518, 5.814, -0.257], [5.036, 1.454, -0.257], [0.0, 4.361, 0.257], [-1.259, 6.541, 0.257], [1.259, 2.18, 0.257], [2.518, 4.361, 0.257], [1.259, 6.541, 0.257], [3.777, 2.18, 0.257], [5.036, 4.361, 0.257], [0.0, 0.0, 0.257], [-1.259, 2.18, 0.257], [0.0, 4.361, 1.799], [-1.259, 6.541, 1.799], [1.259, 2.18, 1.799], [2.518, 4.361, 1.799], [1.259, 6.541, 1.799], [3.777, 2.18, 1.799], [5.036, 4.361, 1.799], [0.0, 0.0, 1.799], [-1.259, 2.18, 1.799], [1.259, 5.088, 2.313], [3.777, 0.727, 2.313], [2.518, 2.907, 2.313], [3.777, 5.088, 2.313], [6.294, 0.727, 2.313], [5.036, 2.907, 2.313], [-1.259, 5.088, 2.313], [1.259, 0.727, 2.313], [0.0, 2.907, 2.313], [1.255, 5.086, 3.85], [3.778, 0.727, 3.859], [2.519, 2.908, 3.86], [3.776, 5.085, 3.853], [6.291, 0.728, 3.852], [5.035, 2.906, 3.863], [-1.257, 5.085, 3.852], [1.261, 0.727, 3.852], [-0.002, 2.911, 3.852], [-2.51, 5.808, 4.357], [-0.001, 1.463, 4.354], [2.506, 5.808, 4.36], [2.52, 1.455, 4.371], [1.258, 3.635, 4.373], [3.775, 3.635, 4.378], [-0.0, 5.814, 4.373], [-1.261, 3.634, 4.374], [5.035, 1.452, 4.377], [-0.001, 1.461, 5.881], [-2.512, 5.809, 5.884], [2.503, 5.807, 5.892], [2.521, 1.455, 5.917], [1.259, 3.636, 5.923], [0.002, 5.814, 5.924], [-1.263, 3.632, 5.928], [5.036, 1.453, 5.935], [3.776, 3.634, 5.935], [3.769, 6.539, 6.318], [1.261, 2.178, 6.419], [2.517, 0.002, 6.421], [-1.254, 2.176, 6.44], [5.033, -0.002, 6.448], [-0.003, 4.359, 6.435], [3.778, 2.181, 6.442], [2.513, 4.363, 6.448], [-2.52, 4.364, 6.439], [3.766, 6.536, 7.768], [1.254, 2.164, 7.972], [2.504, 0.004, 7.978], [-0.004, 4.357, 7.988], [3.794, 2.187, 8.017], [1.263, 6.533, 8.053], [2.511, 4.377, 8.047], [-1.245, 2.171, 8.036], [-2.521, 4.372, 8.033], [1.189, 0.685, 8.4], [6.361, 0.685, 8.447], [3.776, 5.166, 8.443], [2.522, 2.895, 8.503], [0.025, 2.899, 8.486], [3.763, 0.74, 8.509], [-1.258, 5.101, 8.483], [1.227, 5.075, 8.531], [5.05, 2.915, 8.512], [0.08, 0.012, 9.9], [2.486, 2.722, 10.396], [0.271, 2.853, 10.376], [3.537, 0.812, 10.455], [-1.223, 5.333, 10.365], [0.99, 4.954, 10.472], [5.219, 2.876, 10.922], [2.644, 0.58, 13.318], [4.673, 3.697, 13.389], [6.355, 0.774, 13.282], [0.612, 3.695, 13.342], [0.505, 1.731, 14.352], [4.742, 1.758, 14.43], [-1.117, 4.652, 14.316], [2.561, 4.982, 14.56], [-1.214, 2.65, 16.587], [0.947, 5.812, 16.792], [2.564, 2.827, 16.75], [4.203, 5.778, 16.751], [4.221, 3.829, 17.815], [0.904, 3.838, 17.817], [6.376, 0.313, 17.812], [2.556, 0.392, 17.808]]}}, {"contact_face": "(0001)", "contact_strains_percent": [0.9, 0.9], "area_angstrom2": 49.4, "formula": "C180In7P24", "electron_barrier_eV": 3.89, "hole_barrier_eV": 1.4, "interface_energy_J_per_m2": 3.17, "rough_electron_barriers_at_the_semiconductors_upper_and_lower_faces_from_the_field_in_its_middle_eV": [3.75, 4.04], "k_mesh": [4, 4, 1], "largest_force_eV_per_angstrom": 0.332, "relaxation_settled": true, "thickest_mixed_layer_angstrom": 0.0, "contact_atoms": 31, "contact_atoms_over_3.6_angstrom_from_the_semiconductors": 16, "structure_from_the_learned_potential": {"lattice_angstrom": [[7.553, 0.0, 0.0], [-3.777, 6.541, 0.0], [-0.723, -0.129, 33.622]], "species": ["In", "In", "P", "P", "P", "P", "P", "C", "C", "C", "C", "C", "C", "C", "C", "C", "C", "C", "C", "C", "C", "C", "C", "C", "C", "C", "C", "C", "C", "C", "C", "C", "C", "C", "C", "C", "C", "C", "C", "C", "C", "C", "C", "C", "C", "C", "C", "C", "C", "C", "C", "C", "C", "C", "C", "C", "C", "C", "C", "C", "C", "C", "C", "C", "C", "C", "C", "C", "C", "C", "C", "C", "C", "C", "C", "C", "C", "C", "C", "C", "C", "C", "C", "C", "C", "C", "C", "C", "C", "C", "C", "C", "C", "C", "C", "C", "C", "C", "C", "C", "C", "C", "C", "C", "C", "C", "C", "C", "C", "C", "C", "C", "C", "C", "C", "C", "C", "C", "C", "C", "C", "C", "C", "C", "C", "C", "C", "C", "C", "C", "C", "C", "C", "C", "C", "C", "C", "C", "C", "C", "C", "C", "C", "C", "C", "C", "C", "C", "C", "C", "C", "C", "C", "C", "C", "C", "C", "C", "C", "C", "C", "C", "C", "C", "C", "C", "C", "C", "C", "C", "C", "C", "C", "C", "C", "C", "C", "C", "C", "C", "C", "C", "C", "C", "C", "C", "C", "P", "P", "P", "P", "P", "P", "P", "In", "In", "P", "P", "P", "P", "P", "P", "In", "In", "P", "P", "P", "P", "P", "P", "In"], "cartesian_positions_angstrom": [[1.951, 2.694, -10.996], [5.592, 2.663, -10.928], [3.744, 0.51, -10.371], [3.795, 5.26, -10.369], [1.261, 5.231, -10.351], [-1.272, 5.197, -10.331], [0.025, 0.89, -10.012], [2.502, 2.906, -8.526], [5.051, 2.902, -8.522], [3.771, 0.707, -8.497], [3.778, 5.077, -8.49], [1.262, 5.098, -8.475], [-1.26, 5.092, -8.464], [6.373, 0.738, -8.43], [1.185, 0.733, -8.419], [-0.006, 2.892, -8.407], [5.059, 1.464, -8.049], [3.777, 3.605, -8.06], [2.491, 1.469, -8.047], [1.254, 3.617, -8.023], [-1.26, 3.618, -8.005], [0.0, 5.811, -7.961], [2.538, 5.818, -7.967], [-2.536, 5.812, -7.96], [0.003, 1.49, -7.831], [5.043, 1.448, -6.442], [3.772, 3.626, -6.445], [2.512, 1.451, -6.44], [-1.268, 3.64, -6.414], [-0.002, 5.816, -6.423], [1.268, 3.64, -6.42], [-2.522, 5.815, -6.412], [2.523, 5.818, -6.414], [-0.002, 1.462, -6.343], [3.779, 2.175, -5.936], [2.523, 4.361, -5.915], [5.034, 0.001, -5.912], [5.026, 4.359, -5.917], [2.516, 0.002, -5.908], [0.001, 4.363, -5.916], [1.266, 2.188, -5.897], [0.001, -0.003, -5.881], [6.284, 2.188, -5.895], [2.52, 4.361, -4.365], [3.776, 2.178, -4.375], [5.039, 0.001, -4.363], [5.034, 4.356, -4.366], [1.266, 2.185, -4.359], [2.516, 0.003, -4.362], [-0.002, 4.357, -4.369], [3.775, 6.538, -4.351], [6.288, 2.188, -4.36], [5.033, 2.904, -3.851], [3.778, 5.085, -3.849], [6.294, 0.733, -3.848], [0.0, 2.908, -3.849], [-1.259, 5.087, -3.855], [1.258, 0.728, -3.847], [2.52, 2.908, -3.851], [1.256, 5.084, -3.854], [3.777, 0.727, -3.855], [5.036, 2.907, -2.313], [3.777, 5.088, -2.313], [6.294, 0.727, -2.313], [0.0, 2.907, -2.313], [-1.259, 5.088, -2.313], [1.259, 0.727, -2.313], [2.518, 2.907, -2.313], [1.259, 5.088, -2.313], [3.777, 0.727, -2.313], [-1.259, 3.634, -1.799], [-2.518, 5.814, -1.799], [0.0, 1.454, -1.799], [1.259, 3.634, -1.799], [0.0, 5.814, -1.799], [2.518, 1.454, -1.799], [3.777, 3.634, -1.799], [2.518, 5.814, -1.799], [5.036, 1.454, -1.799], [-1.259, 3.634, -0.257], [-2.518, 5.814, -0.257], [0.0, 1.454, -0.257], [1.259, 3.634, -0.257], [0.0, 5.814, -0.257], [2.518, 1.454, -0.257], [3.777, 3.634, -0.257], [2.518, 5.814, -0.257], [5.036, 1.454, -0.257], [0.0, 4.361, 0.257], [-1.259, 6.541, 0.257], [1.259, 2.18, 0.257], [2.518, 4.361, 0.257], [1.259, 6.541, 0.257], [3.777, 2.18, 0.257], [5.036, 4.361, 0.257], [0.0, 0.0, 0.257], [-1.259, 2.18, 0.257], [0.0, 4.361, 1.799], [-1.259, 6.541, 1.799], [1.259, 2.18, 1.799], [2.518, 4.361, 1.799], [1.259, 6.541, 1.799], [3.777, 2.18, 1.799], [5.036, 4.361, 1.799], [0.0, 0.0, 1.799], [-1.259, 2.18, 1.799], [1.259, 5.088, 2.313], [3.777, 0.727, 2.313], [2.518, 2.907, 2.313], [3.777, 5.088, 2.313], [6.294, 0.727, 2.313], [5.036, 2.907, 2.313], [-1.259, 5.088, 2.313], [1.259, 0.727, 2.313], [0.0, 2.907, 2.313], [1.26, 5.088, 3.851], [3.775, 0.725, 3.852], [2.518, 2.905, 3.846], [3.774, 5.089, 3.852], [6.295, 0.726, 3.853], [5.036, 2.905, 3.851], [-1.257, 5.088, 3.851], [1.258, 0.727, 3.85], [-0.0, 2.905, 3.851], [-1.258, 3.632, 4.359], [0.001, 1.452, 4.366], [3.774, 3.632, 4.357], [2.516, 5.815, 4.368], [2.517, 1.456, 4.358], [1.262, 3.632, 4.356], [0.003, 5.814, 4.367], [-2.518, 5.815, 4.361], [5.035, 1.451, 4.368], [3.772, 3.632, 5.896], [-1.26, 3.629, 5.898], [2.518, 1.459, 5.896], [-0.003, 1.453, 5.909], [1.263, 3.632, 5.896], [-2.522, 5.815, 5.901], [0.003, 5.816, 5.908], [2.517, 5.816, 5.913], [5.035, 1.453, 5.913], [0.01, 4.351, 6.402], [5.026, 4.354, 6.399], [2.516, 0.013, 6.404], [1.257, 2.18, 6.418], [3.777, 2.181, 6.422], [2.517, 4.361, 6.419], [-0.002, 0.003, 6.422], [6.294, 2.178, 6.423], [5.036, 0.001, 6.429], [5.024, 4.354, 7.924], [2.519, 0.01, 7.932], [0.012, 4.355, 7.931], [1.255, 2.178, 7.97], [3.775, 2.184, 7.973], [2.519, 4.358, 7.971], [6.298, 2.175, 7.975], [7.552, 0.005, 7.974], [5.029, -0.006, 7.984], [-1.259, 5.085, 8.355], [3.778, 5.095, 8.468], [5.044, 2.904, 8.469], [2.511, 2.904, 8.476], [1.261, 0.726, 8.482], [-0.0, 2.908, 8.484], [1.262, 5.08, 8.49], [3.772, 0.731, 8.488], [6.286, 0.72, 8.503], [-1.26, 5.085, 9.806], [2.533, 2.916, 10.045], [3.795, 5.058, 10.062], [-0.003, 2.917, 10.066], [5.018, 2.937, 10.062], [1.267, 0.719, 10.061], [6.285, 0.72, 10.088], [3.757, 0.727, 10.084], [1.248, 5.069, 10.083], [-1.265, 3.708, 10.462], [-2.454, 5.773, 10.46], [-0.064, 5.777, 10.467], [3.776, 3.633, 10.493], [1.268, 3.618, 10.562], [2.508, 1.469, 10.558], [-0.013, 1.443, 10.578], [2.524, 5.794, 10.575], [5.024, 1.468, 10.574], [-1.242, 5.101, 11.867], [1.327, 3.489, 12.446], [2.435, 1.582, 12.443], [-0.037, 1.422, 12.456], [2.773, 5.588, 12.466], [4.982, 1.776, 12.465], [0.979, 6.374, 13.423], [4.73, 4.179, 13.833], [1.236, 6.543, 15.998], [-2.587, 6.298, 15.793], [3.228, 3.324, 15.908], [-0.886, 3.348, 15.803], [-0.927, 5.294, 16.857], [3.341, 5.287, 16.912], [4.983, 2.445, 16.927], [1.13, 2.109, 17.162], [4.996, 4.384, 19.108], [1.202, 4.116, 19.371], [-0.465, 1.212, 19.284], [2.834, 1.178, 19.338], [2.9, 3.115, 20.384], [-0.503, 3.136, 20.379], [1.158, 0.18, 20.371], [1.213, 6.59, 20.43]]}, "structure_relaxed_in_r2scan": {"lattice_angstrom": [[7.553, 0.0, 0.0], [-3.777, 6.541, 0.0], [-0.588, 0.039, 33.544]], "species": ["In", "In", "P", "P", "P", "P", "P", "C", "C", "C", "C", "C", "C", "C", "C", "C", "C", "C", "C", "C", "C", "C", "C", "C", "C", "C", "C", "C", "C", "C", "C", "C", "C", "C", "C", "C", "C", "C", "C", "C", "C", "C", "C", "C", "C", "C", "C", "C", "C", "C", "C", "C", "C", "C", "C", "C", "C", "C", "C", "C", "C", "C", "C", "C", "C", "C", "C", "C", "C", "C", "C", "C", "C", "C", "C", "C", "C", "C", "C", "C", "C", "C", "C", "C", "C", "C", "C", "C", "C", "C", "C", "C", "C", "C", "C", "C", "C", "C", "C", "C", "C", "C", "C", "C", "C", "C", "C", "C", "C", "C", "C", "C", "C", "C", "C", "C", "C", "C", "C", "C", "C", "C", "C", "C", "C", "C", "C", "C", "C", "C", "C", "C", "C", "C", "C", "C", "C", "C", "C", "C", "C", "C", "C", "C", "C", "C", "C", "C", "C", "C", "C", "C", "C", "C", "C", "C", "C", "C", "C", "C", "C", "C", "C", "C", "C", "C", "C", "C", "C", "C", "C", "C", "C", "C", "C", "C", "C", "C", "C", "C", "C", "C", "C", "C", "C", "C", "C", "P", "P", "P", "P", "P", "P", "P", "In", "In", "P", "P", "P", "P", "P", "P", "In", "In", "P", "P", "P", "P", "P", "P", "In"], "cartesian_positions_angstrom": [[1.893, 2.778, -10.834], [5.583, 2.64, -10.85], [3.631, 0.457, -10.384], [3.856, 5.249, -10.374], [1.352, 5.342, -10.412], [-1.362, 5.184, -10.329], [0.015, 0.862, -10.03], [2.501, 2.903, -8.507], [5.054, 2.899, -8.51], [3.758, 0.704, -8.51], [3.787, 5.073, -8.48], [1.277, 5.117, -8.477], [-1.266, 5.092, -8.46], [6.38, 0.738, -8.438], [1.179, 0.736, -8.419], [-0.0, 2.898, -8.424], [5.052, 1.449, -8.06], [3.779, 3.607, -8.052], [2.49, 1.457, -8.039], [1.257, 3.637, -8.019], [-1.258, 3.625, -7.998], [0.002, 5.813, -7.974], [2.543, 5.821, -7.971], [-2.533, 5.816, -7.952], [0.0, 1.496, -7.836], [5.042, 1.449, -6.445], [3.776, 3.623, -6.445], [2.512, 1.456, -6.442], [-1.265, 3.638, -6.422], [0.002, 5.818, -6.422], [1.268, 3.646, -6.428], [-2.526, 5.815, -6.408], [2.531, 5.816, -6.417], [-0.0, 1.466, -6.349], [3.777, 2.174, -5.938], [2.526, 4.362, -5.918], [5.042, 0.001, -5.925], [5.029, 4.358, -5.917], [2.513, 0.007, -5.921], [0.001, 4.363, -5.923], [1.266, 2.19, -5.9], [0.002, 0.002, -5.88], [6.288, 2.189, -5.899], [2.523, 4.357, -4.369], [3.779, 2.176, -4.375], [5.037, -0.0, -4.375], [5.033, 4.359, -4.369], [1.266, 2.187, -4.362], [2.518, -0.002, -4.372], [0.003, 4.36, -4.376], [3.779, 6.539, -4.35], [6.287, 2.183, -4.361], [5.033, 2.908, -3.853], [3.777, 5.084, -3.849], [6.29, 0.727, -3.851], [0.0, 2.912, -3.853], [-1.256, 5.085, -3.859], [1.265, 0.73, -3.851], [2.522, 2.907, -3.852], [1.26, 5.086, -3.859], [3.777, 0.723, -3.859], [5.036, 2.907, -2.313], [3.777, 5.088, -2.313], [6.294, 0.727, -2.313], [0.0, 2.907, -2.313], [-1.259, 5.088, -2.313], [1.259, 0.727, -2.313], [2.518, 2.907, -2.313], [1.259, 5.088, -2.313], [3.777, 0.727, -2.313], [-1.259, 3.634, -1.799], [-2.518, 5.814, -1.799], [0.0, 1.454, -1.799], [1.259, 3.634, -1.799], [0.0, 5.814, -1.799], [2.518, 1.454, -1.799], [3.777, 3.634, -1.799], [2.518, 5.814, -1.799], [5.036, 1.454, -1.799], [-1.259, 3.634, -0.257], [-2.518, 5.814, -0.257], [0.0, 1.454, -0.257], [1.259, 3.634, -0.257], [0.0, 5.814, -0.257], [2.518, 1.454, -0.257], [3.777, 3.634, -0.257], [2.518, 5.814, -0.257], [5.036, 1.454, -0.257], [0.0, 4.361, 0.257], [-1.259, 6.541, 0.257], [1.259, 2.18, 0.257], [2.518, 4.361, 0.257], [1.259, 6.541, 0.257], [3.777, 2.18, 0.257], [5.036, 4.361, 0.257], [0.0, 0.0, 0.257], [-1.259, 2.18, 0.257], [0.0, 4.361, 1.799], [-1.259, 6.541, 1.799], [1.259, 2.18, 1.799], [2.518, 4.361, 1.799], [1.259, 6.541, 1.799], [3.777, 2.18, 1.799], [5.036, 4.361, 1.799], [0.0, 0.0, 1.799], [-1.259, 2.18, 1.799], [1.259, 5.088, 2.313], [3.777, 0.727, 2.313], [2.518, 2.907, 2.313], [3.777, 5.088, 2.313], [6.294, 0.727, 2.313], [5.036, 2.907, 2.313], [-1.259, 5.088, 2.313], [1.259, 0.727, 2.313], [0.0, 2.907, 2.313], [1.257, 5.084, 3.854], [3.774, 0.724, 3.856], [2.515, 2.905, 3.85], [3.775, 5.085, 3.854], [6.294, 0.726, 3.857], [5.036, 2.905, 3.856], [-1.263, 5.084, 3.854], [1.256, 0.724, 3.853], [-0.004, 2.903, 3.853], [-1.258, 3.63, 4.369], [-0.0, 1.452, 4.37], [3.771, 3.63, 4.362], [2.516, 5.813, 4.369], [2.512, 1.455, 4.364], [1.258, 3.628, 4.363], [-0.002, 5.811, 4.372], [-2.522, 5.814, 4.366], [5.034, 1.45, 4.374], [3.771, 3.637, 5.903], [-1.257, 3.636, 5.908], [2.515, 1.465, 5.904], [-0.003, 1.458, 5.914], [1.264, 3.634, 5.902], [-2.524, 5.823, 5.906], [0.001, 5.82, 5.914], [2.516, 5.82, 5.916], [5.033, 1.458, 5.922], [0.014, 4.358, 6.413], [5.026, 4.362, 6.408], [2.515, 0.02, 6.413], [1.255, 2.184, 6.43], [3.773, 2.186, 6.433], [2.516, 4.367, 6.43], [-0.005, 0.008, 6.431], [6.294, 2.183, 6.432], [5.035, 0.004, 6.437], [5.023, 4.359, 7.934], [2.512, 0.015, 7.943], [0.009, 4.359, 7.942], [1.25, 2.184, 7.979], [3.777, 2.184, 7.986], [2.513, 4.365, 7.981], [6.289, 2.177, 7.986], [7.542, 0.0, 7.982], [5.033, 0.001, 7.995], [-1.26, 5.092, 8.365], [3.774, 5.094, 8.485], [5.038, 2.914, 8.485], [2.51, 2.908, 8.479], [1.248, 0.729, 8.489], [-0.008, 2.91, 8.489], [1.258, 5.089, 8.504], [3.773, 0.729, 8.495], [6.287, 0.724, 8.516], [-1.253, 5.084, 9.808], [2.533, 2.917, 10.037], [3.796, 5.067, 10.069], [-0.009, 2.921, 10.067], [5.02, 2.937, 10.069], [1.265, 0.72, 10.072], [6.282, 0.725, 10.104], [3.759, 0.731, 10.091], [1.252, 5.075, 10.104], [-1.267, 3.714, 10.473], [-2.449, 5.774, 10.465], [-0.066, 5.779, 10.478], [3.774, 3.636, 10.508], [1.268, 3.615, 10.554], [2.508, 1.472, 10.553], [-0.016, 1.453, 10.582], [2.533, 5.8, 10.595], [5.026, 1.478, 10.592], [-1.291, 5.117, 11.873], [1.348, 3.449, 12.46], [2.481, 1.572, 12.452], [-0.086, 1.472, 12.471], [2.8, 5.597, 12.508], [4.931, 1.808, 12.492], [0.971, 6.368, 13.421], [4.805, 4.169, 13.859], [1.226, 6.512, 16.009], [-2.588, 6.275, 15.834], [3.235, 3.304, 15.915], [-0.907, 3.334, 15.849], [-0.917, 5.284, 16.898], [3.316, 5.269, 16.933], [4.965, 2.4, 16.963], [1.14, 2.114, 17.161], [4.981, 4.32, 19.183], [1.204, 4.085, 19.326], [-0.477, 1.157, 19.295], [2.853, 1.1, 19.365], [2.89, 3.066, 20.384], [-0.488, 3.092, 20.373], [1.146, 0.116, 20.362], [1.228, 6.54, 20.48]]}}], "run_times": ["structure search with the learned potential PET-MAD, 2 runs (192 to 211 atoms): 1,021 to 1,045 s each on 16 vCPUs (AMD EPYC).", "r²SCAN relaxation in our DFT code, 2 runs (192 to 211 atoms): 159 to 214 s each on 16 vCPUs (Intel Xeon).", "r²SCAN single point in our DFT code (192 atoms): 348 s on 16 vCPUs (Intel Xeon).", "r²SCAN single point in our DFT code (211 atoms): 116 s on 16 vCPUs (Intel Xeon)."]}